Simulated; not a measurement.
{"formula": "Hf4ZnGeC2", "space_group": "P-6m2", "property": "optical response and colour of a metal", "method": {"name": "r²SCAN", "program": "dft", "known_error": "In our tests on 21 metals, its reflectance near 633 nm missed the measured one by 4 percentage points in the median, but by 19 to 28 in copper, TiN and AuAl₂, and in an earlier test by 38 in VN."}, "notes": ["The spectrum is that of independent particles, without local fields or spin–orbit coupling. The free electrons' damping isn't calculated, but taken as 0.1 eV. The transitions between bands are smeared by 0.1 eV, and their lifetimes, which would smooth peaks and dips, are left out.", "A reflectance is a flat surface's at normal incidence, and the colour is that of its mirror reflection in daylight. They and ε are means over polarisations. The film is free-standing and has that mean ε, and the sunlight is AM1.5G. The sphere is far smaller than the wavelength, and a value for a range is a mean over photon energy. The dip is the lowest clear local minimum from 390 to 750 nm, and its place is only rough.", "The lowest plasmon is taken as the first energy at which ε₁ rises through zero with an ε₂ under 2, or under 5 if that zero is sharp. The strongest peak of energy loss can lie far higher. Over 8 eV ε₁ often grazes zero, so the plasmon can be many eV wide, and another zero could have counted. Its energy hasn't been tested against measurement."], "values": {"unscreened_plasma_energy_of_free_electrons_eV": 3.74, "least_unscreened_plasma_energy_over_polarisations_eV": 1.33, "polarisation_of_plasmon_and_onset": "across c", "lowest_plasmon_eV": 18.27, "interband_onset_eV": null, "reflectance_percent": {"450 nm": 44, "550 nm": 50, "633 nm": 51, "650 nm": 49}, "permittivity_at_633_nm": {"ε1": 0.79, "ε2": 20}, "dip_in_reflectance": {"wavelength_nm": 700, "reflectance_percent": 45}, "interband_ε2": {"0.5 eV": 62, "0.75 eV": 39, "1 eV": 41, "1.25 eV": 33, "1.5 eV": 17, "2 eV": 19, "3 eV": 11, "5 eV": 7.3}, "colour_CIELAB": {"L*": 76, "a*": 0, "b*": 5, "C*": 5}, "sunlight_absorbed_by_an_opaque_piece_percent": 44, "daylight_through_a_10_nm_film_percent": 29, "width_of_hyperbolic_range_eV": 0.0, "absorption_of_a_small_sphere_in_water_um2_per_um3": {"400 to 700 nm": 18, "700 to 1350 nm": 6.5}, "mean_interband_ε2_from_800_to_2500_nm": 38}, "structure": {"cell": {"a": 3.28, "c": 13.793}, "sites": [["Hf", "2g", 0, 0, 0.3454], ["Hf", "2h", "1/3", "2/3", 0.1638], ["Zn", "1a", 0, 0, 0], ["Ge", "1d", "1/3", "2/3", 0.5], ["C", "2i", "2/3", "1/3", 0.2547]], "relaxed_in": "r²SCAN", "starting_structure": "a calculated one from the Open Quantum Materials Database"}, "ground_state": {"method": "r²SCAN", "program": "dft", "energy_above_hull_meV_per_atom": 90, "magnetic_order": "none"}, "notes_on_the_results": {"notes": ["The free electrons' plasma energy is 3.74 eV (4.5 across c and 1.3 along c). The plasmon is given for light polarised across c, where the crystal conducts best. That polarisation's ε₁ first rises through zero at 0.86 eV, but with an ε₂ of 38 that is too damped to count as a plasmon. The lowest zero that is sharp, or has little loss, is the plasmon at 18.27 eV.", "Up to 8 eV, the mean ε₂ of the transitions between bands has local peaks of 62 at 0.5 eV, 20 at 2.0 eV, 12 at 4.2 eV and 9.0 at 7.0 eV. For light polarised across c, the ε₂ of the transitions between bands is already over 1 at 0.3 eV, the lowest energy that is looked at, so no onset is given. A clear window, in which it stays under 1 just above the plasmon, is looked for only where the plasmon lies under 5 eV.", "At 633 nm, by axis, ε is −1.2 + 25i across c and 4.8 + 9.7i along c. Depending on the polarisation, it reflects 58% across c and 36% along c, a contrast of 22 points.", "Between 0.5 and 5 eV, a small sphere of it in water absorbs with its most prominent peak at 1.68 eV, where its cross-section for each volume is 13 μm² per μm³ and ε is 0.56 + 11i for the polarisation that absorbs most. By 5 eV that cross-section has risen further, to 59. The sphere's plasmon needs ε₁ near −3.5 and a small ε₂.", "From 1.94 eV to 3.17 eV, ε₁ is negative for one polarisation and positive for another, and that is the widest of several such stretches. But to count as hyperbolic it has to be larger in size than ε₂ in both, and no such range is 0.05 eV wide. Within that stretch it comes nearest at 2.16 eV, where ε is −5.6 + 17i across c and 4.7 + 12i along c."]}, "run_times": {"this_property": ["r²SCAN single point with independent-particle optics (8 atoms, 676 k-points, 129 bands, k·p interpolation between the k-points): 2.0 min on 4 vCPUs (AMD EPYC)."]}}